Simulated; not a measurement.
{"formula": "K3ScPu2O9", "space_group": "P-3m1", "property": "refractive index and optical absorption", "method": {"name": "r²SCAN by independent particles, moved to HSE06's gap, without excitons, local fields, phonons or spin–orbit coupling", "program": "dft", "known_error": "We have no test on magnets, and in our tests on 54 other crystals with direct gaps over 1.2 eV, it missed the refractive index measured below the gap by 3% on average."}, "notes": ["Spin–orbit coupling, which is left out, splits a partly filled f shell, and may change the gap and this spectrum markedly.", "The onsets share the error of HSE06's gap. We have no test on such magnets, and in our tests on four magnetic dioxides of actinides HSE06 missed the measured gap by 0.3 eV on average.", "The remaining notes are on the crystal's structure and ground state.", "A partly filled 5f shell has several states in r²SCAN, and a calculation can end in one that is up to 0.1 eV per atom above the lowest, with another gap and another ranking of the magnetic orders.", "r²SCAN puts the filled 5f levels of plutonium too high and the empty ones too low, so the real gap may be much wider than r²SCAN's, as it was by 1.5 to 2 eV in our tests of three dioxides.", "With spin–orbit coupling a gap in r²SCAN is usually too narrow, so it needn't be nearer the real one than the gap without.", "r²SCAN can choose the wrong magnetic order, or give one to a crystal that really has none."], "caution": "Some of these results are doubtful; see the notes after them.", "structure": {"cell": {"a": 5.89, "c": 7.208}, "sites": [["K", "1a", 0, 0, 0], ["K", "2d", "1/3", "2/3", 0.3378], ["Sc", "1b", 0, 0, 0.5], ["Pu", "2d", "1/3", "2/3", 0.8257], ["O", "3e", 0.5, 0, 0], ["O", "6i", 0.1697, 0.8303, 0.6695]], "relaxed_in": "r²SCAN", "starting_structure": "a calculated one from the Alexandria database"}, "values": {"refractive_index_at_long_wavelengths": 2.22, "electronic_permittivity": 4.93, "refractive_index_at_589_nm": 2.37, "refractive_index_at_589_nm_by_polarisation": {"across c": 2.36, "along c": 2.38}, "birefringence_at_long_wavelengths": 0.053, "birefringence_at_589_nm": 0.084, "abbe_number": null, "onset_of_direct_absorption_at_1_per_μm_eV": 2.44, "onset_above_band_gap_eV": 0.09, "onset_of_direct_absorption_at_10_per_μm_eV": 3.39, "direct_absorption_at_589_nm_per_μm": 0, "efficiency_of_an_ideal_solar_cell_0.5_μm_thick_by_direct_absorption_percent": 11.6}, "ground_state": {"method": "r²SCAN", "program": "dft", "energy_above_hull_meV_per_atom": 58, "magnetic_order": "antiferromagnetic"}, "notes_on_the_results": {"notes": ["Every transition is moved up by 1.69 eV, which makes the least direct gap 2.40 eV, as in HSE06. The band gap in HSE06 is 2.35 eV, and without phonons nothing is absorbed between the two.", "The transition across r²SCAN's least direct gap, at M, is forbidden or nearly so: its Kane energy 2|p|²/m is under 0.01 eV. No transition at that point up to 3.0 eV higher has a mean Kane energy of 1 eV.", "The polarisations' onsets lie close together: their spread, from where one reaches 1 per μm to where all do, is 0.05 eV.", "Up to 9 eV, the mean ε₂, smoothed by 0.1 eV, has 5 peaks, of which the lowest in energy and the most prominent are 0.59 at 2.6 eV, 5.4 at 4.6 eV, 5.0 at 6.2 eV and 5.6 at 7.9 eV.", "The mean index rises by 0.1412 from 656 to 486 nm, for an Abbe number of 9.7, which doesn't count, since the crystal absorbs at or near those wavelengths.", "Sunlight (AM1.5G) offers 8.2 mA/cm² above the band gap of 2.35 eV, of which a film 500 nm thick on a mirror, with no reflection at its front, absorbs 6.2 by direct transitions. With only the radiative loss of a perfect absorber with that gap, a film's efficiency would be 11.6%. That is as uncertain as the absorption near the edge.", "The shift exceeds the gap that it corrects, so the strength of the absorption near the edge is uncertain. Where that absorption is strong, the index is uncertain too, even at long wavelengths. In a magnet one shift for all transitions is crude, and those within an ion's own shell, which colour many such crystals, are missing. Its magnetic order, with its orbitals, has less symmetry than the given structure, and so adds to any difference between polarisations. Domains, or warmth, would average that part out. With Pu, spin–orbit coupling could lower the edge by anything from almost nothing to about 1.2 eV, and no value from this spectrum is corrected for that. If p, d or f levels of Pu form a band edge, spin–orbit coupling mixes them, which can brighten a weak or forbidden transition, though not one that parity forbids. r²SCAN misplaces the f levels of Pu, so the transitions from or to them are unreliable.", "The order of its spins splits polarisations that the given structure makes alike, so the spread of the onsets is unsure, and the birefringence may owe something to that order.", "The remaining notes are on the crystal's structure and ground state.", "The ground state's moments on plutonium are the spins alone, without the orbital moments that spin–orbit coupling brings. The real moments on plutonium, and their order, may be quite different, or they may vanish.", "A distortion to a lower symmetry strains the crystal by up to 0.6%, which is averaged out in the structure that is given."]}, "run_times": {"this_property": ["HSE06 single point with band energies (15 atoms, 36 k-points, bands at 3 k-points, spin-polarised): 7.2 min on 16 vCPUs (Intel Xeon).", "PBEsol+U single point, 2 runs (15 atoms, 18 k-points, spin-polarised): 31 to 47 s each on 4 vCPUs (Intel Xeon).", "PBEsol+U search for the lowest filling of the orbitals (15 atoms, 18 k-points, spin-polarised, light settings): 3.7 min on 4 vCPUs (Intel Xeon).", "HSE06 single point (15 atoms, 36 k-points, spin-polarised): 8.5 min on 16 vCPUs (Intel Xeon).", "r²SCAN single point with independent-particle optics, 2 runs (15 atoms, 180 k-points, spin-polarised): 98 s (1 k-point for the optics, 49 empty bands) and 17 min (76 empty bands, k·p interpolation between the k-points) on 16 vCPUs (Intel Xeon).", "Together these used 9.5 vCPU-hours."]}}